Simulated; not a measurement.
{"formula": "La4Au3O4Cl", "space_group": "Amm2", "property": "effective masses", "method": {"name": "r²SCAN without spin–orbit coupling or phonons, as the bare bands' conductivity masses, averaged over each edge's carriers at 300 K", "program": "The DFT code and BoltzTraP2 26.3.1", "known_error": "In our tests against HSE06 with spin–orbit coupling, r²SCAN's mean masses were 8% off for the electrons of 12 semiconductors and 13% off for the holes of nine, which were mostly too light."}, "notes": ["A carrier's mass is the harmonic mean over directions.", "The distance to the next band is the least at one k-point, among the states within 0.1 eV of the edge.", "Spin–orbit coupling on its heavy atoms can change the masses markedly.", "Coordinates of k are in the reciprocal axes of the conventional cell.", "The remaining notes are on the crystal's structure and ground state.", "In our tests on compounds of Rh, Ir, Pd, Pt or Au with oxygen or a halogen, the gap in r²SCAN was typically 30 to 50% narrower than HSE06's, which may itself be too wide.", "With spin–orbit coupling a gap in r²SCAN is usually too narrow, so it needn't be nearer the real one than the gap without."], "values": {"electron_mass_mₑ": 0.89, "electron_masses_by_direction_mₑ": {"along a": 0.39, "along b": 1.6, "along c": 5.6}, "electron_density_of_states_mass_mₑ": 2.2, "effective_density_of_conduction_states_at_300_K_per_cm3": 8.4e+19, "conduction_bottom_at": "near k = (0.5, 0.41, 0)", "distance_to_the_next_conduction_band_eV": 0.04, "hole_mass_mₑ": 1.5, "hole_masses_by_direction_mₑ": {"along c": 0.84, "along b": 1.6, "along a": 4.0}, "hole_density_of_states_mass_mₑ": 3.2, "effective_density_of_valence_states_at_300_K_per_cm3": 1.5e+20, "valence_top_at": "near k = (0.01, 0.29, 0)", "distance_to_the_next_valence_band_eV": 0.98}, "structure": {"cell": {"a": 4.101, "b": 8.195, "c": 14.738}, "sites": [["La", "2a", 0, 0, 0], ["La", "2a", 0, 0, 0.4864], ["La", "4e", 0.5, 0.2452, 0.6577], ["Au", "2a", 0, 0, 0.7812], ["Au", "4e", 0.5, 0.2119, 0.8761], ["O", "2b", 0.5, 0, 0.0813], ["O", "2b", 0.5, 0, 0.5695], ["O", "4d", 0, 0.2441, 0.576], ["Cl", "2a", 0, 0, 0.2592]], "relaxed_in": "r²SCAN", "starting_structure": "a calculated one, made by putting other elements into a structure from the Materials Project or the Crystallography Open Database and relaxing it with the learned potential PET-OMat"}, "ground_state": {"method": "r²SCAN", "program": "dft", "energy_above_hull_meV_per_atom": 30, "magnetic_order": "none"}, "run_times": {"this_property": ["r²SCAN single point with band energies, 2 runs (12 atoms, 32 k-points): 13 s (bands at 1 k-point) and 41 s (bands at 48 k-points) on 4 vCPUs (Intel Xeon).", "r²SCAN single point with band energies, 5 runs (12 atoms, 32 k-points): from 15 s (bands at 254 k-points) to 81 s (bands at 320 k-points) on 16 vCPUs, summing to 3.9 min.", "BoltzTraP2, band interpolation and Boltzmann transport (12 atoms, 3 bands, 785 irreducible k-points): 17 s on 4 vCPUs (AMD EPYC).", "Together these used 67 vCPU-minutes."]}}